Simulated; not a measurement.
{"formula": "LiAgNpO5", "space_group": "C2/c", "property": "band gap", "method": {"name": "HSE06, without phonons or spin–orbit coupling, but for the values that name the coupling", "program": "dft", "known_error": "We have no test on such magnets, and in our tests on 44 magnetic insulators of 3d metals HSE06 missed the measured gap by 0.7 eV on average."}, "notes": ["Whether the gap is direct is judged in the zone of the magnetic cell, which is twice as large as the crystal's primitive cell and folds its bands.", "That is with the moments along c, and is only an estimate, since a magnet's band edges may be other states in the two methods.", "The remaining notes are on the crystal's structure and ground state.", "r²SCAN can choose the wrong magnetic order, or give one to a crystal that really has none."], "caution": "The crystal's structure or ground state is in some doubt; see the notes after the results.", "values": {"band_gap_eV": 1.46, "gap_type": "direct", "least_direct_gap_eV": 1.46, "band_gap_with_spin_orbit_eV": 1.38, "sizes_of_the_largest_moments_within_atomic_spheres_μB": {"Ag": 0.41, "O": 0.19}}, "structure": {"cell": {"a": 6.416, "b": 9.473, "c": 7.834, "beta": 111.92}, "sites": [["Li", "4e", 0, 0.0504, 0.25], ["Ag", "4e", 0, 0.4279, 0.25], ["Np", "4c", 0.25, 0.25, 0], ["O", "4e", 0, 0.6524, 0.25], ["O", "8f", 0.0195, 0.1804, 0.0639], ["O", "8f", 0.2496, 0.4247, 0.1432]], "relaxed_in": "r²SCAN", "starting_structure": "a calculated one from the Alexandria database"}, "ground_state": {"method": "r²SCAN", "program": "dft", "energy_above_hull_meV_per_atom": 88, "band_gap_eV": 0.28, "band_gap_with_spin_orbit_eV": 0.2, "magnetic_order": "antiferromagnetic"}, "notes_on_the_results": {"notes": ["The gap with spin–orbit coupling is HSE06's, less the 0.08 eV that the coupling takes from the gap in r²SCAN on this structure.", "The coupling changes the ground state's gap by at most a third, and on average narrows its direct gaps by under a third of the least one, so the bands are taken not to be inverted by it.", "The remaining notes are on the crystal's structure and ground state.", "The ground state's band edges weren't searched for again with spin–orbit coupling, so its gap with that may be too wide."]}, "run_times": {"this_property": ["HSE06 single point with band energies, 2 runs (32 atoms, 24 k-points, spin-polarised): 16 min (bands at 5 k-points) and 17 min (bands at 4 k-points) on 16 vCPUs (Intel Xeon)."]}}